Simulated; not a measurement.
{"formula": "LaCo2AsN", "space_group": "Cmcm", "property": "vacancy", "of": {"defect": "La vacancy", "charge": 0}, "method": {"name": "r²SCAN supercell, relaxed in a fixed cell", "program": "dft", "known_error": "In 25 pure metals the vacancy's energy was 0.3 eV from the measured one on average and up to 1.1 eV off; no alloy or metallic compound was checked, and of magnetic compounds only two oxides, whose O vacancies were 0.3 and 0.9 eV too high."}, "notes": ["It is in an antiferromagnetic supercell of 60 atoms that repeats every 10.6 Å.", "In the compound the chemical potential of La is at most its element's, and wherever it is lower, the vacancy costs less by as much.", "The remaining notes are on the crystal's structure and ground state.", "r²SCAN can give a metal moments that are too large, or that the real one lacks, and can choose the wrong order.", "r²SCAN puts the magnetic metals Cr, Fe and Co too low in energy beside many of their compounds, so this crystal's energy above the hull may be too high."], "structure": {"cell": {"a": 3.768, "b": 11.085, "c": 7}, "sites": [["La", "4c", 0, 0.4581, 0.25], ["Co", "8f", 0, 0.1671, 0.0521], ["As", "4c", 0, 0.7306, 0.25], ["N", "4a", 0, 0, 0]], "relaxed_in": "r²SCAN", "starting_structure": "a calculated one from the Materials Project"}, "values": {"formation_energy_with_its_atom_put_in_its_element_eV": 4.62, "the_same_with_no_atom_moved_eV": 5.27, "element_as": "double hcp La (space group P6_3/mmc)", "change_of_net_moment_muB": 0.0}, "ground_state": {"method": "r²SCAN", "program": "dft", "energy_above_hull_meV_per_atom": 19, "magnetic_order": "antiferromagnetic"}, "notes_on_the_results": {"notes": ["Relaxing moves the nearest atoms: 4 N by 0.15 Å outwards; 1 As by 0.17 Å inwards.", "The vacancy is set against the supercell relaxed without it, which lies 0.08 eV under the undistorted crystal. A learned potential (PET-OMat) gave DFT its first guess, and found no other low minimum by pushing the atoms around this vacancy."]}, "run_times": {"this_property": ["The learned potential PET-OMat, relaxations of a supercell with a vacancy (59 atoms, 1 defect position): 37 s on 16 vCPUs (AMD EPYC).", "r²SCAN relaxation in a fixed cell, 2 runs (16 k-points, spin-polarised, 6 steps): 2.3 min (59 atoms) and 2.6 min (60 atoms) on 16 vCPUs (AMD EPYC).", "r²SCAN single point, 4 runs (spin-polarised): from 41 s (10 atoms, 1,152 k-points) to 9.8 min (59 atoms, 192 k-points) on 16 vCPUs (AMD EPYC), summing to 22 min.", "r²SCAN single point (10 atoms, 96 k-points, spin-polarised): 21 s on 4 vCPUs (AMD EPYC).", "Together these used 7.4 vCPU-hours.", "Its runs, timed or not, include those on the perfect crystal, but not any shared ones behind its element's energy."]}}